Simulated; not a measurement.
{"material": "amorphous SiO₂/largely crystalline HfO₂ with an oxide layer of 75% Sn and 25% Na", "family": "dipole layers between amorphous silica and largely crystalline hafnia", "design": {"dopant": "Na", "codopant": "Sn", "share": 75}, "added_cations_1e14_per_cm2": {"Na": 1.81, "Sn": 5.44}, "method": "Learned potentials made this structure. NEP89 quenched the two films, and PET-MAD relaxed them, and then, with every mass set to 25 u, melted the middle of the stack at 5000 K, held it at 3200 K for 4.5 ps, cooled it to 1400 K in 9 ps and then to 100 K, and relaxed it. r²SCAN at 500 eV (PAW, Γ point, dipole correction) then relaxed it for up to 12 steps, towards 0.12 eV/Å. Atoms tagged 0 stayed where the potentials put them, and those tagged 2 moved as one body. The undoped stacks' and crystalline oxides' values were calculated beforehand in the DFT code, with the same PAW files. A threshold shift is the vacuum step of a blank, which is the same stack with a layer of HfO₂, less this stack's.", "check_against_measurements": "This method missed its check: for six elements, differences between mean shifts were 0.32 V off, where 0.25 was allowed and predicting no change gives 0.44. That supports a large change's direction, and not its size. The other quantities are unchecked. No measured shift was compared for Na. No measured shift was compared for Sn.", "limits": "There is no silicon channel, gate metal or fixed charge, and the layer was put at the interface by hand. The potentials have no explicit long-range electrostatics. PET-MAD's energies favour large dipoles more than r²SCAN's do, so it probably exaggerates differences between layers. The slab's free faces can set its gap. The melt's height is fixed by an assumed volume for each oxide, which the added thickness mostly repeats.", "note": "This is one small glass. Its step scatters from glass to glass by 0.6 to 1.2 V, depending on the layer, so only the mean of many is a prediction. A state's shares are as the DFT code divides it among the atoms, and another division would give other shares.", "zero_of_the_shifts": "The blank only adds HfO₂ to HfO₂, which should shift nothing, yet its vacuum step lies 0.26 ± 0.05 V from that of the stack with no layer, for an unknown cause. So the zero of these shifts is unsure by about that much, and those from the blank were mostly more negative than the measured ones.", "threshold_shift_of_all_cells_V": {"mean": -0.454, "standard_error": 0.077, "cells": 123, "mean_from_the_stack_with_no_layer": -0.196}, "r2SCAN": {"vacuum_step_hafnia_less_silica_eV": -1.119, "slab_gap_eV": 3.013, "highest_filled_state_shares": {"O": 0.95, "Si": 0.0, "Hf": 0.02, "Sn": 0.02, "Na": 0.01}, "lowest_empty_state_shares": {"O": 0.58, "Si": 0.02, "Hf": 0.05, "Sn": 0.35, "Na": 0.01}, "threshold_shift_V": 0.092, "largest_force_left_eV_per_angstrom": 0.115, "dopants": {"Na": {"effective_coordination_number": 4.06, "oxygen_bond_angstrom": 2.382, "share_of_its_oxygens_on_Si": 0.38, "share_of_its_oxygens_on_Hf": 0.62}, "Sn": {"effective_coordination_number": 5.11, "oxygen_bond_angstrom": 2.036, "share_of_its_oxygens_on_Si": 0.24, "share_of_its_oxygens_on_Hf": 0.64}}, "Si_O_Si_bridges": 44, "oxygens_on_one_Si": 8, "O_O_bonds": 0}, "structure_from_the_learned_potentials": {"cell_angstrom": [10.5, 10.5, 29.0], "elements": "O Si O Si O O O O O O Si O Si O O O O Si O Si O O O Si O O Si O O O O Si Si Si O O Si O Si O O O O O O O Si Si Si O Si O Si Si O Si O O O O Si O Si Si O O O O O O Si O O Hf O O O O O O O Hf O O Hf O O Hf Hf Hf Hf O O O O O Hf O O O O O Hf O Hf Hf Hf O Hf O Hf Hf O O O Hf O Hf Hf O O O O Hf O O O O O O Hf O O Hf O O Hf O O Hf Hf O O O O Sn O O O O O O Na O O O Na Sn O Sn Sn O O Sn Sn", "tags": "100011000101101101011011100110011111000111001110001001111000010000000100112112122211122211122211212112212121122112112112212212222112221121122211111111111111111111111", "positions_angstrom": [[0.868, 3.175, 10.428], [8.499, 0.38, 6.522], [6.005, 5.307, 8.115], [9.253, 5.872, 7.057], [5.266, 0.404, 12.248], [7.134, 3.651, 9.808], [2.183, 1.842, 8.303], [8.112, 10.235, 7.966], [0.698, 2.908, 6.383], [6.52, 8.907, 9.446], [9.8, 2.844, 7.23], [10.466, 5.768, 10.389], [0.968, 1.864, 9.441], [5.594, 0.103, 7.496], [4.885, 4.222, 16.169], [7.497, 1.973, 11.948], [1.512, 9.627, 7.972], [7.194, 8.502, 10.861], [10.091, 1.973, 8.566], [9.66, 7.086, 9.855], [4.59, 4.128, 10.144], [7.318, 10.379, 5.51], [6.395, 0.929, 9.87], [4.715, 4.53, 11.746], [7.72, 9.912, 11.544], [7.854, 5.862, 6.225], [1.434, 7.113, 6.208], [1.338, 9.287, 12.224], [2.588, 8.658, 9.959], [1.994, 0.681, 5.943], [9.397, 4.352, 7.596], [1.295, 9.811, 13.767], [1.241, 9.385, 10.62], [2.297, 4.395, 13.624], [4.211, 8.189, 13.65], [6.193, 8.016, 12.004], [5.011, 2.874, 6.308], [5.503, 6.865, 6.007], [4.252, 7.87, 6.015], [8.33, 7.361, 10.756], [6.193, 6.429, 14.087], [1.05, 0.48, 10.289], [9.069, 6.907, 8.321], [4.816, 9.271, 5.299], [0.028, 8.446, 10.061], [4.498, 6.117, 11.971], [7.52, 3.493, 11.384], [2.5, 8.381, 8.364], [2.096, 2.129, 6.699], [8.59, 2.023, 6.5], [5.273, 7.129, 12.965], [5.71, 4.23, 5.726], [5.738, 3.947, 8.991], [0.1, 4.374, 11.268], [9.04, 4.015, 11.643], [6.652, 0.685, 11.478], [0.995, 4.618, 12.61], [1.685, 7.072, 7.828], [0.053, 6.23, 6.09], [9.991, 10.393, 6.216], [1.025, 9.971, 6.442], [6.267, 4.203, 12.171], [6.66, 10.376, 8.678], [6.28, 5.552, 6.514], [3.852, 8.416, 7.482], [5.303, 1.534, 5.426], [3.381, 3.003, 6.273], [5.571, 2.79, 7.852], [1.128, 8.597, 5.613], [1.921, 3.243, 14.724], [5.718, 0.02, 5.873], [2.946, 6.941, 5.522], [1.281, 2.54, 19.81], [8.265, 9.202, 18.275], [6.454, 9.158, 21.881], [6.474, 2.665, 17.716], [10.089, 8.148, 18.066], [6.451, 3.912, 21.882], [6.332, 5.257, 18.169], [8.204, 3.585, 23.693], [8.203, 8.837, 23.694], [4.701, 5.026, 22.176], [8.124, 2.568, 19.66], [1.154, 0.046, 19.97], [9.907, 1.522, 19.577], [9.952, 9.16, 21.877], [1.21, 1.143, 23.641], [8.202, 10.274, 22.168], [1.195, 3.986, 18.444], [3.04, 1.264, 19.568], [8.29, 4.124, 18.14], [9.955, 1.185, 21.686], [4.704, 1.143, 23.64], [2.95, 3.913, 21.883], [8.03, 5.174, 16.305], [4.659, 2.55, 19.562], [4.704, 10.273, 22.168], [4.784, 0.115, 20.112], [1.201, 3.583, 23.701], [2.628, 5.785, 14.424], [6.511, 10.388, 14.731], [6.453, 6.436, 21.691], [2.952, 7.689, 23.272], [8.261, 7.768, 19.793], [2.952, 2.436, 23.268], [4.632, 4.029, 18.149], [9.953, 2.439, 23.269], [4.596, 7.79, 19.418], [3.05, 7.511, 15.392], [1.198, 8.836, 23.695], [1.202, 5.024, 22.175], [10.025, 6.702, 19.592], [6.298, 0.044, 17.802], [2.955, 1.19, 21.68], [8.099, 0.014, 19.952], [2.964, 6.598, 19.543], [4.698, 3.583, 23.696], [6.444, 6.7, 19.571], [4.746, 8.887, 17.651], [9.956, 3.908, 21.882], [8.196, 1.146, 23.638], [1.188, 5.251, 20.064], [1.209, 6.396, 23.644], [1.201, 10.276, 22.167], [2.55, 7.833, 17.465], [2.957, 6.439, 21.688], [2.951, 9.164, 21.886], [9.952, 6.435, 21.691], [8.204, 6.395, 23.646], [4.605, 1.532, 15.339], [6.402, 1.354, 19.53], [6.451, 1.186, 21.682], [4.704, 8.833, 23.694], [6.454, 7.687, 23.273], [2.819, 2.606, 17.652], [8.65, 9.322, 16.205], [9.953, 7.692, 23.27], [4.662, 5.298, 20.037], [1.337, 7.793, 19.823], [6.451, 2.438, 23.266], [8.204, 5.025, 22.173], [4.703, 6.393, 23.65], [10.365, 0.04, 14.057], [8.251, 5.262, 19.904], [9.828, 0.195, 18.073], [6.515, 1.309, 16.147], [6.639, 8.014, 17.941], [1.236, 0.542, 16.482], [2.602, 0.348, 13.98], [4.003, 9.424, 15.84], [10.121, 5.377, 18.034], [10.005, 2.901, 17.99], [9.667, 6.853, 16.157], [1.435, 8.525, 14.75], [8.411, 1.855, 15.884], [3.128, 10.239, 18.258], [8.257, 9.386, 13.798], [6.161, 5.694, 15.945], [3.556, 3.863, 12.675], [1.3, 9.277, 18.332], [4.635, 10.266, 14.063], [2.884, 5.154, 18.104], [4.784, 7.077, 16.477], [2.667, 1.739, 15.759], [9.789, 0.444, 15.972]]}, "structure_after_r2SCAN": {"cell_angstrom": [10.5, 10.5, 29.0], "elements": "O Si O Si O O O O O O Si O Si O O O O Si O Si O O O Si O O Si O O O O Si Si Si O O Si O Si O O O O O O O Si Si Si O Si O Si Si O Si O O O O Si O Si Si O O O O O O Si O O Hf O O O O O O O Hf O O Hf O O Hf Hf Hf Hf O O O O O Hf O O O O O Hf O Hf Hf Hf O Hf O Hf Hf O O O Hf O Hf Hf O O O O Hf O O O O O O Hf O O Hf O O Hf O O Hf Hf O O O O Sn O O O O O O Na O O O Na Sn O Sn Sn O O Sn Sn", "tags": "100011000101101101011011100110011111000111001110001001111000010000000100112112122211122211122211212112212121122112112112212212222112221121122211111111111111111111111", "positions_angstrom": [[0.851, 3.162, 10.416], [8.499, 0.38, 6.522], [6.005, 5.307, 8.115], [9.253, 5.872, 7.057], [5.161, 0.407, 12.063], [7.12, 3.651, 9.822], [2.183, 1.842, 8.303], [8.112, 10.235, 7.966], [0.698, 2.908, 6.383], [6.532, 8.874, 9.316], [9.8, 2.844, 7.23], [10.426, 5.742, 10.374], [0.967, 1.851, 9.434], [5.594, 0.103, 7.496], [5.009, 4.258, 15.768], [7.482, 1.918, 11.939], [1.512, 9.627, 7.972], [7.146, 8.461, 10.738], [10.091, 1.973, 8.566], [9.645, 7.07, 9.848], [4.567, 4.07, 10.12], [7.318, 10.379, 5.51], [6.413, 0.935, 9.842], [4.658, 4.415, 11.73], [7.628, 9.837, 11.508], [7.854, 5.862, 6.225], [1.434, 7.113, 6.208], [1.343, 9.158, 12.137], [2.598, 8.649, 9.945], [1.994, 0.681, 5.943], [9.397, 4.352, 7.596], [1.276, 9.755, 13.632], [1.23, 9.361, 10.557], [2.238, 4.318, 13.556], [4.146, 8.151, 13.45], [5.935, 7.962, 11.621], [5.011, 2.874, 6.308], [5.503, 6.865, 6.007], [4.252, 7.87, 6.015], [8.314, 7.351, 10.754], [6.329, 6.6, 13.794], [1.042, 0.462, 10.277], [9.069, 6.907, 8.321], [4.816, 9.271, 5.299], [0.011, 8.43, 10.004], [4.394, 5.986, 11.962], [7.492, 3.448, 11.395], [2.5, 8.381, 8.364], [2.096, 2.129, 6.699], [8.59, 2.023, 6.5], [5.212, 7.118, 12.752], [5.71, 4.23, 5.726], [5.738, 3.947, 8.991], [0.057, 4.345, 11.24], [9.007, 3.98, 11.638], [6.622, 0.654, 11.438], [0.944, 4.601, 12.574], [1.685, 7.072, 7.828], [0.053, 6.23, 6.09], [9.991, 10.393, 6.216], [1.025, 9.971, 6.442], [6.206, 4.109, 12.186], [6.66, 10.376, 8.678], [6.28, 5.552, 6.514], [3.852, 8.416, 7.482], [5.303, 1.534, 5.426], [3.381, 3.003, 6.273], [5.571, 2.79, 7.852], [1.128, 8.597, 5.613], [1.832, 3.169, 14.645], [5.718, 0.02, 5.873], [2.946, 6.941, 5.522], [1.339, 2.62, 19.406], [8.305, 9.267, 17.919], [6.514, 9.198, 21.471], [6.531, 2.701, 17.332], [10.182, 8.308, 17.729], [6.512, 3.951, 21.472], [6.414, 5.297, 17.784], [8.265, 3.625, 23.283], [8.264, 8.876, 23.284], [4.762, 5.065, 21.766], [8.18, 2.656, 19.274], [1.157, 0.124, 19.52], [9.948, 1.629, 19.189], [10.013, 9.199, 21.468], [1.271, 1.183, 23.231], [8.263, 10.314, 21.758], [1.26, 4.056, 18.026], [3.108, 1.353, 19.184], [8.387, 4.212, 17.736], [10.016, 1.224, 21.277], [4.765, 1.183, 23.23], [3.011, 3.952, 21.473], [8.12, 5.262, 15.93], [4.738, 2.604, 19.194], [4.765, 10.313, 21.759], [4.867, 0.136, 19.683], [1.262, 3.623, 23.291], [2.58, 5.706, 14.346], [6.514, 10.383, 14.423], [6.514, 6.475, 21.281], [3.013, 7.729, 22.863], [8.337, 7.819, 19.412], [3.013, 2.476, 22.858], [4.718, 4.067, 17.758], [10.014, 2.478, 22.859], [4.672, 7.824, 19.078], [3.062, 7.459, 15.197], [1.259, 8.876, 23.285], [1.263, 5.063, 21.766], [10.108, 6.789, 19.208], [6.362, 0.092, 17.418], [3.016, 1.229, 21.271], [8.124, 0.057, 19.607], [3.026, 6.632, 19.144], [4.759, 3.623, 23.287], [6.524, 6.736, 19.189], [4.85, 8.971, 17.379], [10.017, 3.948, 21.472], [8.256, 1.186, 23.228], [1.262, 5.307, 19.648], [1.27, 6.435, 23.235], [1.262, 10.315, 21.758], [2.628, 7.834, 17.218], [3.018, 6.479, 21.278], [3.012, 9.203, 21.476], [10.013, 6.475, 21.281], [8.265, 6.435, 23.236], [4.594, 1.522, 15.047], [6.479, 1.406, 19.146], [6.512, 1.225, 21.272], [4.765, 8.872, 23.284], [6.514, 7.727, 22.863], [2.906, 2.601, 17.322], [8.686, 9.318, 15.857], [10.014, 7.731, 22.86], [4.724, 5.327, 19.615], [1.413, 7.858, 19.48], [6.512, 2.478, 22.856], [8.265, 5.065, 21.763], [4.764, 6.432, 23.24], [10.366, 0.035, 13.797], [8.332, 5.327, 19.501], [9.577, 0.423, 17.665], [6.536, 1.375, 15.766], [6.703, 8.053, 17.58], [1.195, 0.448, 16.28], [2.564, 0.31, 13.797], [3.983, 9.434, 15.6], [10.208, 5.487, 17.629], [10.069, 2.993, 17.574], [9.81, 6.962, 15.76], [1.396, 8.492, 14.647], [8.398, 1.928, 15.382], [3.206, 10.312, 17.895], [8.238, 9.209, 13.64], [6.248, 5.768, 15.607], [3.484, 3.735, 12.622], [1.411, 9.333, 17.958], [4.611, 10.229, 13.85], [2.961, 5.184, 17.678], [4.847, 7.106, 16.168], [2.665, 1.619, 15.537], [9.737, 0.507, 15.64]]}, "run_times": ["melt and quench of 2 cells with the learned potential PET-MAD, 64 runs (165 atoms): 2,116 to 9,102 s each on 4 vCPUs (AMD EPYC, Intel Xeon).", "r²SCAN relaxation, 128 runs (165 atoms): 138 to 1,027 s each on 16 vCPUs (AMD EPYC, Intel Xeon).", "HSE06 single point, 4 runs (165 atoms): 750 to 912 s each on 16 vCPUs (Intel Xeon)."]}